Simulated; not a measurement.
{"formula": "MnZrSe3", "space_group": "P2_1/m", "property": "electronic permittivity and Born charges", "method": {"name": "HSE06 perturbation theory, with the ions held, on the structure from r²SCAN+rVV10, in its magnetic order", "program": "dft", "known_error": "In our tests of HSE06 on 15 magnetic insulators, beside four in which it gave no value or didn't finish, the electronic permittivity was typically 6% from the measured one, and no crystal's mean error was much over 10%, except in two compounds of Eu, whose values were 20 and 51% too high."}, "notes": ["The indices and the reflectance, at normal incidence, hold well below the gap and above the vibrations, and the polarisability is by Clausius and Mossotti's relation. A single permittivity is a mean over directions, and the single index and the reflectance follow from the mean electronic permittivity. The principal indices are listed lowest first, and the birefringence is their spread.", "Tensors have x along a and y in the plane of a and b, and a Born tensor is that of the atom at its site's listed position, with a row for each direction of the field. An element's sites are numbered in the structure's order.", "The structure's stability wasn't tested in HSE06.", "The remaining notes are on the crystal's structure and ground state.", "A non-collinear magnetic order, of which none was calculated, may be lower.", "Without a U, the gap in r²SCAN+rVV10 of a compound with moments on an open d shell can be several times too narrow.", "r²SCAN+rVV10 can choose the wrong magnetic order, or give one to a crystal that really has none."], "caution": "Some of these results are doubtful; see the notes after them.", "structure": {"cell": {"a": 6.672, "b": 3.812, "c": 9.355, "beta": 101.24}, "sites": [["Mn", "2e", 0.2052, 0.25, 0.4767], ["Zr", "2e", 0.358, 0.25, 0.8348], ["Se", "2e", -0.0184, 0.25, 0.6782], ["Se", "2e", 0.5347, 0.25, 0.3462], ["Se", "2e", 0.7429, 0.25, -0.007]], "relaxed_in": "r²SCAN+rVV10", "starting_structure": "a calculated one from the Alexandria database"}, "values": {"electronic_permittivity": 10.2, "refractive_index": 3.2, "principal_refractive_indices": [2.838, 3.347, 3.386], "birefringence": 0.548, "reflectance_below_the_gap": 0.274, "electronic_polarisability_Å3_per_formula_unit": 21.0, "electronic_permittivity_tensor": [[8.46, 0, 1.11], [0, 11.2, 0], [1.11, 0, 11.1]], "born_charges_e": [{"site": "Mn", "mean": 2.59, "tensor": [[2.37, 0, 0.31], [0, 2.65, 0], [-0.06, 0, 2.75]]}, {"site": "Zr", "mean": 5.78, "tensor": [[3.81, 0, 1.44], [0, 7.26, 0], [1.88, 0, 6.28]]}, {"site": "Se1", "mean": -2.64, "tensor": [[-2.97, 0, -1.66], [0, -1.9, 0], [-1.51, 0, -3.05]]}, {"site": "Se2", "mean": -3.06, "tensor": [[-1.93, 0, 0.6], [0, -4.26, 0], [0.57, 0, -2.99]]}, {"site": "Se3", "mean": -2.67, "tensor": [[-1.27, 0, -0.69], [0, -3.75, 0], [-0.89, 0, -2.99]]}]}, "ground_state": {"method": "r²SCAN+rVV10", "program": "dft", "energy_above_hull_meV_per_atom": 39, "magnetic_order": "antiferromagnetic"}, "notes_on_the_results": {"notes": ["Those differ slightly, which adds to the error of any difference between the runs, and can by itself fail a check.", "The field's first k-mesh was too coarse, so HSE06's response is from a finer one.", "Where the gap without exact exchange is narrow or closed, as it is here, HSE06's electronic permittivity can be far off.", "The remaining notes are on the crystal's structure and ground state.", "The crystal's relaxation moved far from the starting structure."]}, "run_times": {"this_property": ["HSE06 single point (10 atoms, 36 k-points, spin-polarised): 31 s on 16 vCPUs (AMD EPYC).", "HSE06 DFPT permittivity and Born charges with their ground state (10 atoms, 36 k-points, spin-polarised): 29 min on 32 vCPUs (Intel Xeon).", "PBEsol+U single point, 5 runs (10 atoms, spin-polarised): from 10 s (24 k-points, light settings) to 42 s (168 k-points) on 4 vCPUs, summing to 97 s.", "PBEsol+U search for the lowest filling of the orbitals, 2 runs (10 atoms, 12 k-points, spin-polarised, light settings): 10 to 12 s each on 4 vCPUs.", "PBEsol+U single point with band energies, 3 runs (10 atoms, 168 k-points, spin-polarised): from 22 s (bands at 54 k-points) to 59 s (bands at 181 k-points) on 16 vCPUs (Intel Xeon), summing to 1.8 min.", "HSE06 DFPT permittivity and Born charges with their ground state (10 atoms, 150 k-points, further k-points of its own for the field's response, spin-polarised): 5.4 h on 32 vCPUs (Intel Xeon).", "Together these used 190 vCPU-hours."]}}